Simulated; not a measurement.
{"formula": "Pb(VO)2(PO4)2", "space_group": "P2_1/c", "property": "Bader charges", "method": {"name": "r²SCAN+U (U = 1 eV on V), with Bader's analysis of the density", "program": "our DFT code", "known_error": "In our tests on over 100 crystals, our DFT code's and VASP's mean charges of an element differed by 0.01 e in the median, and by about 0.3 e at most, in perchlorates, where our DFT code's match a calculation with all the electrons."}, "notes": ["Sites are numbered by element in the order of the structure's list, and are given only where an element's atoms differ by 0.05 e or more.", "A Bader charge is not an oxidation state: in a salt it's usually smaller, and in an alloy it also counts how the atoms share the space.", "Our own script averages the atoms' charges, and gives any maximum of the density on a bond between two like atoms of a non-metal or metalloid to those atoms.", "The values leave out spin–orbit coupling.", "The remaining notes are on the crystal's structure and ground state.", "r²SCAN+U can choose the wrong magnetic order, or give one to a crystal that really has none.", "A U can give moments to a compound with one d electron that really has none, as it does the metal SrVO₃, and VO₂, whose ions really pair."], "structure": {"cell": {"a": 5.223, "b": 8.69, "c": 16.687, "beta": 90.9}, "sites": [["Pb", "4e", 0.0463, 0.1994, 0.1814], ["V", "4e", 0.1446, 0.6667, 0.5674], ["V", "4e", 0.4575, 0.0372, 0.3471], ["P", "4e", 0.3566, 0.2155, 0.5199], ["P", "4e", 0.3706, 0.0864, 0.8241], ["O", "4e", 0.1075, 0.1853, 0.0232], ["O", "4e", 0.1398, 0.0558, 0.8782], ["O", "4e", 0.1845, 0.6731, 0.1132], ["O", "4e", 0.2108, 0.5549, 0.8115], ["O", "4e", 0.322, 0.5128, 0.2493], ["O", "4e", 0.3372, 0.0998, 0.4521], ["O", "4e", 0.3569, 0.1379, 0.6039], ["O", "4e", 0.3741, 0.5385, 0.6358], ["O", "4e", 0.3742, 0.2433, 0.2989], ["O", "4e", 0.4048, 0.6839, 0.4865]], "relaxed_in": "r²SCAN+U (U = 1 eV on V)", "starting_structure": "a measured one from the Crystallography Open Database"}, "values": {"mean_charges_e": {"Pb": 1.57, "V": 2.19, "P": 3.88, "O": -1.37}, "charges_of_unlike_sites_e": {"O1": -1.49, "O2": -1.5, "O3": -0.88, "O4": -0.91, "O5": -1.5, "O6": -1.5, "O7": -1.47, "O8": -1.49, "O9": -1.5, "O10": -1.48}, "mean_basin_volumes_Å3": {"Pb": 22.1, "V": 7.6, "P": 2.8, "O": 14.6}}, "ground_state": {"method": "r²SCAN+U", "program": "our DFT code", "energy_above_hull_meV_per_atom": 0, "magnetic_order": "antiferromagnetic"}, "run_times": {"this_property": ["Our DFT code, r²SCAN+U single point with Bader charges (120 atoms, 32 k-points, spin-polarised): 4.7 min on 32 vCPUs (AMD EPYC)."]}}